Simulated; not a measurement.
{"formula": "SrTaO2N", "space_group": "Cc", "property": "spin–orbit splittings at the band edges", "method": {"name": "r²SCAN with spin–orbit coupling", "program": "dft", "known_error": "In our tests on 11 semiconductors with no atom heavier than tellurium, r²SCAN's split-off energies were typically 5% under the measured ones (in Carrier and Wei, arXiv:cond-mat/0403409), while its gaps are usually too narrow, and its spin splittings have had only one test against measurement (Sakano et al., arXiv:1205.3005)."}, "notes": ["The bands, and so the gap, were made self-consistent with spin–orbit coupling, with no atom moved.", "Coordinates of k are in the reciprocal axes of the conventional cell.", "The remaining notes are on the crystal's structure and ground state.", "The gap in r²SCAN is typically 20 to 30% too narrow, by our tests."], "caution": "Some of these results are doubtful; see the notes after them.", "structure": {"cell": {"a": 8.088, "b": 8.171, "c": 7.943, "beta": 90.11}, "sites": [["Sr", "4a", 0, 0.0032, 0], ["Sr", "4a", 0.0132, 0.4965, 0.4959], ["Ta", "4a", 0.247, 0.2464, 0.7477], ["Ta", "4a", 0.2635, 0.2361, 0.2453], ["O", "4a", 0.0186, 0.2619, 0.2043], ["O", "4a", 0.2301, 0.2594, 0.4925], ["O", "4a", 0.2748, 0.4955, 0.7422], ["O", "4a", 0.3022, 0.2564, 0.9928], ["N", "4a", 0.0144, 0.2518, 0.7762], ["N", "4a", 0.2607, 0.0016, 0.2427]], "relaxed_in": "r²SCAN", "starting_structure": "a calculated one from the Open Quantum Materials Database"}, "values": {"r²SCAN_gap_without_the_coupling_eV": 1.65, "r²SCAN_gap_with_the_coupling_eV": 1.55, "valence_top_at": "zone-boundary point k = (0, 0, 0.5)", "conduction_bottom_at": "near k = (0, 0.04, 0)", "valence_spin_splitting_meV": 0, "conduction_spin_splitting_meV": 24, "conduction_spin_splitting_coefficient_α_eV_Å": 0.37}, "measured": ["Measured on SrTaO2N (alloy, I4/mcm): band gap 2.11 eV.", "Measured on SrTaO2N (perovskite, I4/mcm): optical gap 2.2 eV (diffuse reflectance).", "Measured on SrTaO2N (perovskite, I4/mcm): optical gap 2.1 eV (powder, 298 K, diffuse reflectance onset)."], "ground_state": {"method": "r²SCAN", "program": "dft", "energy_above_hull_meV_per_atom": 0, "magnetic_order": "none"}, "notes_on_the_results": {"notes": ["Without the coupling, the conduction edge at Γ has three levels within 274 meV. With it, the second pair of levels there lies 128 meV higher than the first, and the third 466 meV higher. The closest fit to one threefold level has a split-off energy of 331 meV, with the reverse of the coupling's sign in p orbitals. That doesn't count as a value, since without the coupling another level lies only 155 meV beyond them, and may be among those pairs.", "Without the coupling, the valence edge isn't a threefold level that lies clear of the other bands, so it gets no split-off energy.", "Spins at the valence edge: the band's two branches lie within 1 meV of each other. At the zone-boundary point k = (0, 0, 0.5) the level is fourfold, or nearly, so no one linear coefficient describes it. In the directions that were tried, a step of 0.004 Å⁻¹ parts the two levels nearest the gap as an α of up to 0.06 eV Å would, which doesn't count.", "Spins at the conduction edge: the band's two branches lie 24 meV apart. The edge lies 0.032 Å⁻¹ from Γ, where time reversal makes them meet, and 4.8 meV lower than the band there. Near Γ they part by 2αk, with a linear coefficient α of 0.37 eV Å along [0 1 0], 0.21 roughly along [1 0 1], and next to nothing at right angles to both. The spins keep mostly to one axis, roughly along [1 0 −2]. Their component along it makes up 98% of their squared length, with each direction of k weighted by its splitting squared. But the spin–orbit field that splits the branches keeps less to one axis than the spins do, since they follow it more fully along some axes than along others. The field's share, which is the largest α² over the sum of α² along α's three principal axes, is 76%, and counts as the overall share. Rashba's pattern makes up 44% of the spins' squared length, with the same weights.", "The remaining notes are on the crystal's structure and ground state.", "The crystal's relaxation began in space group P1 with 20 atoms in the primitive cell, and ended within 0.03 Å of the higher symmetry of space group Cc."]}, "run_times": {"this_property": ["r²SCAN+SOC single point with band energies (20 atoms, 32 k-points, with a search for the band edges over many further k-points): 50 s on 16 vCPUs (AMD EPYC)."]}}